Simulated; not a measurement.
{"formula": "BaCaNiZn", "space_group": "R3m", "property": "one free layer's structure and bands, and the energy to peel it off the crystal", "method": {"name": "r²SCAN+rVV10", "program": "dft", "known_error": "In our tests its exfoliation energies lay within the wide scatter of measurements for three crystals and 35% under the one measurement for a fourth, and of gapless layers only graphene has been compared, whose work function it put 0.3 eV too low."}, "notes": ["The layer is polar, so its work functions are for its lower face and then its upper one, by the heights in its structure.", "The layer's values leave out spin–orbit coupling.", "The layer was relaxed with about 14 Å of vacuum between its images, keeping its symmetry, and wasn't tested for distortions or unstable vibrations. Its cell is converged to about 0.3% by its stress, with any steps made between relaxations in fixed cells.", "The space group and the ground state are the bulk crystal's, as are the sizes of the errors in the later notes, though their warnings about the method hold for the layer too."], "caution": "Some of these results are doubtful; see the notes after them.", "values": {"exfoliation_energy_meV_per_Å2": 43.9, "exfoliation_energy_meV_per_atom": 170, "layer_band_gap_eV": 0.0, "layer_states_at_fermi_level_per_eV_per_atom": 0.71, "layer_work_function_eV": [2.91, 2.93], "layer_step_in_vacuum_level_eV": 0.02, "layer_magnetic_order": "none", "layer_thickness_between_outermost_nuclei_Å": 3.95, "layer_strain_when_freed_percent": 0.0, "layer_spacing_in_the_crystal_Å": 7.79, "shortest_contact_between_layers_Å": 4.5}, "structure": {"free_layer": {"layer_group_in_its_standard_setting": "p3m1", "cell": {"a": 4.229, "b": 4.229, "gamma": 120.0}, "columns": ["element", "x", "y", "height_Å"], "atoms": [["Ba", 0.0, 0.0, -1.973], ["Ca", 0.0, 0.0, 1.973], ["Ni", 0.3333, 0.6667, 0.216], ["Zn", 0.6667, 0.3333, 0.233]], "relaxed_in": "r²SCAN+rVV10"}, "bulk_crystal": {"cell": {"a": 4.229, "c": 23.383}, "sites": [["Ba", "3a", 0, 0, 0], ["Ca", "3a", 0, 0, 0.1717], ["Ni", "3a", 0, 0, 0.4273], ["Zn", "3a", 0, 0, 0.7623]], "relaxed_in": "r²SCAN+rVV10", "starting_structure": "a calculated one from the Alexandria database"}}, "ground_state": {"method": "r²SCAN+rVV10", "program": "dft", "energy_above_hull_meV_per_atom": 60, "magnetic_order": "none"}, "notes_on_the_results": {"notes": ["Those differ slightly, which adds to the error of any difference between the runs, and can by itself fail a check.", "The shortest contact between the crystal's layers is Ba–Ca, which may be partly a chemical bond, unlike those in the van der Waals crystals of our tests."]}, "run_times": {"this_property": ["r²SCAN+rVV10 single point, 3 runs (4 atoms, 1,521 k-points): 47 to 53 s each on 4 vCPUs (AMD EPYC), summing to 2.5 min.", "r²SCAN+rVV10 single point (4 atoms, 1,521 k-points): 31 s on 16 vCPUs (AMD EPYC).", "r²SCAN+rVV10 single point, 4 runs (4 atoms, 169 k-points, cell with vacuum): from 19 s to 90 s (spin-polarised) on 4 vCPUs (AMD EPYC), summing to 3.6 min.", "r²SCAN+rVV10 relaxation in a fixed cell, 2 runs (4 atoms, 169 k-points, cell with vacuum): 44 s (3 steps) and 71 s (4 steps) on 4 vCPUs (AMD EPYC).", "r²SCAN+rVV10 single point with band energies (4 atoms, 169 k-points, bands at 115 k-points, cell with vacuum): 45 s on 4 vCPUs (AMD EPYC).", "Together these used 43 vCPU-minutes."]}}